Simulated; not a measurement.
{"formula": "BaAu6Al2Sn2", "space_group": "P-1", "property": "Mössbauer parameters", "of": {"nucleus": "197Au"}, "method": {"name": "r²SCAN", "program": "dft", "known_error": "Those of linear gold(I) were 11 to 38% too small, and those of square-planar gold(III) up to 1.9 mm/s off, most of all where the measured one is near zero."}, "notes": ["Spin–orbit coupling is left out, which can move the gradients at and beside Au and Sn. In our tests it moved some heavy elements' by next to nothing, and Bi's in Bi₂Se₃ by over half.", "The line was fitted to shifts from −1.47 to +2.45 mm/s, so one outside that range may be further off."], "structure": {"cell": {"a": 6.372, "b": 6.617, "c": 6.978, "alpha": 95.24, "beta": 116.21, "gamma": 95.21}, "sites": [["Ba", "1a", 0, 0, 0], ["Au", "2i", 0.0355, 0.483, 0.8167], ["Au", "2i", 0.2333, 0.0978, 0.641], ["Au", "2i", 0.4543, 0.787, 0.9185], ["Al", "2i", 0.1053, 0.7046, 0.5541], ["Sn", "2i", 0.4341, 0.5579, 0.2644]], "relaxed_in": "r²SCAN", "starting_structure": "a calculated one from the Alexandria database"}, "values": {"sites": {"Au1": {"isomer_shift_mm_per_s": null, "quadrupole_splitting_mm_per_s": 3.09, "Vzz_1e21_V_per_m2": 26.4, "asymmetry": 0.8, "Vzz_axis": "at 77° to its shortest bond (to Al)"}, "Au2": {"isomer_shift_mm_per_s": null, "quadrupole_splitting_mm_per_s": 3.2, "Vzz_1e21_V_per_m2": 28.2, "asymmetry": 0.66, "Vzz_axis": "at 70° to its shortest bond (to Al)"}, "Au3": {"isomer_shift_mm_per_s": null, "quadrupole_splitting_mm_per_s": 2.13, "Vzz_1e21_V_per_m2": 18.5, "asymmetry": 0.72, "Vzz_axis": "at 73° to its shortest bond (to Al)"}}}, "ground_state": {"method": "r²SCAN", "program": "dft", "energy_above_hull_meV_per_atom": 87, "magnetic_order": "none"}, "notes_on_the_results": {"notes": ["The parameters are for atoms at rest. Velocities are for the γ ray of 77.3 keV. The splitting has the sign of eQVzz, for the ground level's tabulated quadrupole moment Q of +547 mb (Stone, IAEA, INDC(NDS)-0833, 2021). A site's number counts its element's sites in the structure's order.", "At Au1 the isomer shift comes out as +4.21 mm/s.", "At Au2 the isomer shift comes out as +3.53 mm/s.", "At Au3 the isomer shift comes out as +3.27 mm/s.", "By Löwdin's projections in the DFT code, Au1's d orbitals hold 9.64 electrons, and dxy + dx²−y² − (dxz + dyz)/2 − dz² is −0.07, with z along the axis of Vzz; Au2's d orbitals hold 9.67 electrons, and dxy + dx²−y² − (dxz + dyz)/2 − dz² is −0.09, with z along the axis of Vzz; Au3's d orbitals hold 9.67 electrons, and dxy + dx²−y² − (dxz + dyz)/2 − dz² is −0.04, with z along the axis of Vzz. These counts move charge from anions to cations, so they compare only between sites with like neighbours, and to about 0.03 electron. A positive imbalance makes Vzz more positive, but uneven p orbitals, which aren't counted, often outweigh it.", "The isomer shift is against a source in Pt, from the density at the nucleus by a straight line that is fitted to the measured shifts of 12 sites. It misses those by nearly a fifth of their range, so the shift isn't given as a value."]}, "run_times": {"this_property": ["r²SCAN single point with electric field gradients (11 atoms, 800 k-points): 55 s on 16 vCPUs (Intel Xeon).", "r²SCAN single point with electric field gradients on a coarser k-mesh as a check (11 atoms, 392 k-points): 3.2 min on 4 vCPUs (Intel Xeon).", "r²SCAN single point (11 atoms, 392 k-points): 39 s on 16 vCPUs (Intel Xeon).", "Together these used 38 vCPU-minutes."]}}